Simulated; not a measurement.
{"formula": "TaFe2", "space_group": "P6_3/mmc", "property": "surface energy and work function", "of": {"face": "(1 0 -1 1)", "termination": "half a plane of Fe, with 2 Fe at 0.30 Å beneath it as cut"}, "method": {"name": "r²SCAN on a slab", "program": "dft", "known_error": "In our r²SCAN tests on four faces of Fe and Ni, work functions were 0.25 to 1.0 eV too low, and Fe's mean surface energy matched measurement; other magnets' are untested."}, "notes": ["The slab was started in the crystal's magnetic order, and no other was tried at the face.", "The surface stress is rough: in our test on one face of a metal, it went from 0.8 to 1.9 N/m with the mesh and the thickness.", "The moments are sizes, for each element's outermost atoms, however deep those lie. Each is within a sphere whose radius is about 0.4 of its atom's shortest bond, so a change in that bond at the face changes the value by that alone.", "The cut leaves half of one plane on each side, and a face that ends in a whole plane can have very different values.", "The cut breaks 43.6 Ta–Fe (2.80 to 2.87 Å), 16.1 Fe–Fe (2.39 to 2.44 Å) and 6.9 Ta–Ta (2.95 Å) bonds per nm², for the two new faces together.", "The slab is bare and stoichiometric. A learned potential (PET-OMat) chose its cut and starting positions, from which r²SCAN relaxed it. A reconstruction may have been missed, and no other thickness was tried.", "The values leave out spin–orbit coupling.", "The remaining notes are on the crystal's structure and ground state.", "r²SCAN can give a metal moments that are too large, or that the real one lacks, and can choose the wrong order."], "values": {"surface_energy_J_per_m2": 2.93, "work_function_eV": 4.17, "tensile_surface_stress_averaged_over_directions_N_per_m": 2.3, "outer_atoms_move_out_from_slab_middle_A": {"Fe": -0.25}, "moment_within_spheres_of_topmost_atoms_μB": {"Fe": 2.81}, "their_moment_within_spheres_in_the_crystal_μB": {"Fe": 2.55}}, "structure": {"cell": {"a": 4.863, "c": 7.907}, "sites": [["Ta", "4f", "1/3", "2/3", 0.0578], ["Fe", "2a", 0, 0, 0], ["Fe", "6h", 0.8307, 0.6614, 0.25]], "relaxed_in": "r²SCAN", "starting_structure": "a calculated one from the Materials Project", "slab": {"atoms": 72, "thickness_A": 11.2, "surface_cell": {"a": 4.86, "b": 17.92, "gamma": 90.0}}}, "ground_state": {"method": "r²SCAN", "program": "dft", "energy_above_hull_meV_per_atom": 0, "magnetic_order": "ferromagnetic"}, "notes_on_the_results": {"notes": ["Another cut of this face gives 3.0 J/m², as the mean of its two sides.", "Another cut of this face gives 2.98 J/m², as the mean of its two sides."]}, "run_times": {"this_property": ["The learned potential PET-OMat, first guess at the structure, which DFT may not use (12 atoms): 10 s on 4 vCPUs (AMD EPYC).", "The learned potential PET-OMat, screening and relaxations of candidate slabs, 3 runs (at most 96 atoms): from 67 s (1 face) to 3.3 min (12 faces) on 16 vCPUs (AMD EPYC), summing to 5.7 min.", "r²SCAN relaxation in a fixed cell, 6 runs (spin-polarised, cell with vacuum): from 69 s (36 atoms, 40 k-points, 5 steps) to 13 min (72 atoms, 24 k-points, 6 steps) on 16 vCPUs (AMD EPYC), summing to 27 min.", "r²SCAN single point, 10 runs (spin-polarised): from 18 s (12 atoms, 1,296 k-points) to 10 min (72 atoms, 48 k-points, cell with vacuum) on 16 vCPUs (AMD EPYC), summing to 31 min.", "Together these used 17 vCPU-hours.", "These runs were for 6 cuts of its faces together."]}}